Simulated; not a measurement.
{"formula": "Ra3CoO5", "space_group": "I4/mcm", "property": "refractive index and optical absorption", "method": {"name": "r²SCAN+U by independent particles, moved to HSE06's gap, without excitons, local fields, phonons or spin–orbit coupling", "program": "dft", "known_error": "We have no test on magnets, and in our tests on 54 other crystals with direct gaps over 1.2 eV, it missed the refractive index measured below the gap by 3% on average."}, "notes": ["Spin–orbit coupling, which is left out, narrows the band gap by an estimated 0.10 eV, and may move the onsets by as much.", "The onsets share the error of HSE06's gap. In our tests on 44 magnetic insulators of 3d metals, HSE06 missed the measured gap, mostly an edge of absorption, by 0.7 eV on average, and was usually too wide.", "The remaining notes are on the crystal's structure and ground state.", "Nearly all the compounds of Ra from which the hull is built are copies of like elements' compounds, so a missing competing phase is likelier than usual.", "In our tests on oxides, the gap in r²SCAN with a U missed measured ones by 0.5 eV on average, and was about as often too wide as too narrow.", "With spin–orbit coupling a gap in r²SCAN+U is usually too narrow, so it needn't be nearer the real one than the gap without.", "r²SCAN+U can choose the wrong magnetic order, or give one to a crystal that really has none."], "caution": "Some of these results are doubtful; see the notes after them.", "values": {"refractive_index_at_long_wavelengths": 2.07, "electronic_permittivity": 4.3, "refractive_index_at_589_nm": 2.23, "refractive_index_at_589_nm_by_polarisation": {"across c": 2.2, "along c": 2.28}, "birefringence_at_long_wavelengths": 0.038, "birefringence_at_589_nm": 0.081, "abbe_number": null, "onset_of_direct_absorption_at_1_per_μm_eV": 2.24, "onset_above_band_gap_eV": 0.26, "onset_of_direct_absorption_at_10_per_μm_eV": 3.19, "direct_absorption_at_589_nm_per_μm": 0.22, "efficiency_of_an_ideal_solar_cell_0.5_μm_thick_by_direct_absorption_percent": 15.6}, "structure": {"cell": {"a": 7.521, "c": 11.842}, "sites": [["Ra", "4a", 0, 0, 0.25], ["Ra", "8h", 0.1776, 0.6776, 0], ["Co", "4b", 0, 0.5, 0.25], ["O", "4c", 0, 0, 0], ["O", "16l", 0.1348, 0.6348, 0.3415]], "relaxed_in": "r²SCAN+U (U = 2.3 eV on Co)", "starting_structure": "a guess, made by putting other elements into another crystal's structure, with its cell estimated from like compounds, by learned potentials and a fit to DFT's volumes"}, "ground_state": {"method": "r²SCAN+U", "program": "dft", "energy_above_hull_meV_per_atom": 0, "magnetic_order": "antiferromagnetic"}, "notes_on_the_results": {"notes": ["Every transition is moved up by 1.09 eV, which makes the least direct gap 1.98 eV, as in HSE06. That is also its band gap.", "The transition across r²SCAN+U's least direct gap is forbidden or nearly so: its Kane energy 2|p|²/m is under 0.01 eV. The first transition at that point whose mean Kane energy is 1 eV or more lies 2.75 eV higher.", "Some polarisation reaches 1 per μm at 2.21 eV, and at 2.33 eV all of them do, a spread of 0.11 eV. By axis, it is first reached at 2.33 eV across c and 2.21 eV along c.", "Up to 9 eV, the mean ε₂, smoothed by 0.1 eV, has peaks of 2.6 at 3.9 eV, 2.4 at 4.7 eV and 3.4 at 6.8 eV.", "Light of 589 nm lies above the direct gap, so the index there is the real part of a complex one, which we haven't tested and which can change fast with the wavelength. The mean index rises by 0.0815 from 656 to 486 nm, for an Abbe number of 15.1, which doesn't count, since the crystal absorbs at or near those wavelengths.", "Sunlight (AM1.5G) offers 15.0 mA/cm² above the band gap of 1.98 eV, of which a film 500 nm thick on a mirror, with no reflection at its front, absorbs 10.1. With only the radiative loss of a perfect absorber with that gap, a film's efficiency would be 15.6%. That is as uncertain as the absorption near the edge.", "The shift exceeds the gap that it corrects, so the strength of the absorption near the edge is uncertain. Where that absorption is strong, the index is uncertain too, even at long wavelengths. In a magnet one shift for all transitions is crude, and those within an ion's own shell, which colour many such crystals, are missing.", "The remaining notes are on the crystal's structure and ground state.", "The ground state's band edges weren't searched for again with spin–orbit coupling, so its gap with that may be too wide."]}, "run_times": {"this_property": ["HSE06 single point (36 atoms, 8 k-points, spin-polarised): 46 s on 32 vCPUs (Intel Xeon).", "r²SCAN+U single point with independent-particle optics, 2 runs (36 atoms, 64 k-points, spin-polarised): 93 s (1 k-point for the optics, 129 empty bands) and 2.5 h (211 empty bands, k·p interpolation between the k-points) on 16 vCPUs (Intel Xeon).", "Together these used 40 vCPU-hours."]}}